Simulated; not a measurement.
{"formula": "CuAs3O8", "space_group": "C2/m", "property": "lattice thermal conductivity", "of": {"temperature_K": 300}, "method": {"name": "harmonic phonons by finite displacements in r²SCAN", "program": "Our DFT code for the forces and phonopy 4.13 for the interpolation, with our own scripts for the force constants and sums", "known_error": "In our tests of r²SCAN, 11 of 136 crystals with a measured structure had an imaginary mode, and in 7 crystals whose lowest mode was at 20i to 73i cm⁻¹, VASP's lay within 9 cm⁻¹ of it."}, "notes": ["Wavevectors q are in the reciprocal axes of the conventional cell.", "The remaining notes are on the crystal's structure and ground state.", "r²SCAN binds monovalent Cu in oxides too weakly against divalent Cu and the metal, by about 0.1 eV for each Cu atom in our test against measurement. So it makes Cu₂O unstable against CuO and Cu, though the real one is stable.", "r²SCAN puts Cu's and Ag's filled d levels too high, so such a compound's gap is typically 0.8 to 1.5 eV too narrow, and can close."], "caution": "Some of these results are doubtful; see the notes after them.", "structure": {"cell": {"a": 8.058, "b": 5.256, "c": 7.549, "beta": 98.7}, "sites": [["Cu", "2a", 0, 0, 0], ["As", "2c", 0, 0, 0.5], ["As", "4i", 0.3257, 0, 0.2958], ["O", "4i", 0.2212, 0, 0.4775], ["O", "4i", 0.2253, 0, 0.0906], ["O", "8j", 0.0401, 0.2421, 0.6785]], "relaxed_in": "r²SCAN", "starting_structure": "a calculated one from the Open Quantum Materials Database"}, "values": {"conductivity_W_per_m_K": null}, "ground_state": {"method": "r²SCAN", "program": "our DFT code", "energy_above_hull_meV_per_atom": 100, "magnetic_order": "none"}, "notes_on_the_results": {"notes": ["No conductivity was calculated, since the Boltzmann equation needs every phonon to be real.", "With so small a gap the electrons are smeared by 0.15 eV, as a metal's are, which can put some of them across it.", "There are imaginary modes at 3 of the 6 wavevectors that were calculated. The lowest calculated mode is 66i cm⁻¹ at the zone-boundary point q = (1, 0, 0). It has 97% of its kinetic energy on O. O moves furthest. So the crystal would distort at 0 K, unless zero-point motion prevents it. Heat can make such a structure stable, which harmonic phonons can't show.", "The remaining notes are on the crystal's structure and ground state.", "The crystal's relaxation moved far from the starting structure."]}, "run_times": {"this_property": ["Our DFT code, r²SCAN single point, 155 runs: from 9 s (12 atoms, 384 k-points) to 2.2 min (24 atoms, 432 k-points) on 16 vCPUs (AMD EPYC), summing to 1.8 h.", "phonopy, phonon spectrum and thermal properties from given force constants (12 atoms): 2 s on 4 vCPUs (Intel Xeon).", "phonopy, phonon density of states from given force constants (12 atoms): 2 s on 4 vCPUs (Intel Xeon).", "Together these used 29 vCPU-hours."]}}